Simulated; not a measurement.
{"material": "amorphous SiO₂/largely crystalline HfO₂ with an oxide layer of 50% Ga and 50% In, at 10.9×10¹⁴ cations/cm²", "family": "thinner and thicker dipole layers between amorphous silica and largely crystalline hafnia", "design": {"dopant": "In", "codopant": "Ga", "share": 50, "cations": 12}, "added_cations_1e14_per_cm2": {"Ga": 5.44, "In": 5.44}, "method": "Learned potentials made this structure. NEP89 quenched the two films, and PET-MAD relaxed them, and then, with every mass set to 25 u, melted the middle of the stack at 5000 K, held it at 3200 K for 4.5 ps, cooled it to 1400 K in 9 ps and then to 100 K, and relaxed it. r²SCAN at 500 eV (PAW, Γ point, dipole correction) then relaxed it for up to 12 steps, towards 0.12 eV/Å. Atoms tagged 0 stayed where the potentials put them, and those tagged 2 moved as one body. The undoped stacks' and crystalline oxides' values were calculated beforehand in the DFT code, with the same PAW files. A threshold shift is the vacuum step of a blank, which is the same stack with a layer of HfO₂, less this stack's. The blank's layer has as many cations as this one. What HSE06 adds to the blank is taken from a blank with eight. No cell was tested for whether bonds still join the silica to the hafnia.", "check_against_measurements": "At this dose the method failed its check. With La, Al and Y, mean shifts from the blank were 0.37 V off, where predicting no shift gives 0.29, though the three came out in the measured order. From the stack with no layer, which wasn't the check's zero, they were 0.20 V off. The measured values were interpolated or scaled from other doses, and the other elements and quantities are unchecked at this one. No measured shift was compared for Ga. No measured shift was compared for In.", "limits": "There is no silicon channel, gate metal or fixed charge, and the layer was put at the interface by hand. The potentials have no explicit long-range electrostatics. PET-MAD's energies favour large dipoles more than r²SCAN's do, so it probably exaggerates differences between layers. The slab's free faces can set its gap. The melt's height is fixed by an assumed volume for each oxide, which the added thickness mostly repeats.", "note": "This is one small glass. Its step scatters from glass to glass by 0.6 to 1.2 V, depending on the layer, so only the mean of many is a prediction. A state's shares are as the DFT code divides it among the atoms, and another division would give other shares.", "zero_of_the_shifts": "The blank only adds HfO₂ to HfO₂, which should shift nothing, yet its vacuum step lies 0.41 ± 0.05 V from that of the stack with no layer, for an unknown cause. So the zero of these shifts is unsure by about that much, and those from the blank were mostly more negative than the measured ones. This layer's mean shift is negative from the blank and positive from the stack with no layer, so the calculation doesn't show which way it moves a threshold.", "threshold_shift_of_all_cells_V": {"mean": -0.045, "standard_error": 0.074, "cells": 126, "mean_from_the_stack_with_no_layer": 0.359}, "r2SCAN": {"vacuum_step_hafnia_less_silica_eV": -1.746, "slab_gap_eV": 3.066, "highest_filled_state_shares": {"O": 0.96, "Si": 0.02, "Hf": 0.0, "Ga": 0.01, "In": 0.01}, "lowest_empty_state_shares": {"O": 0.55, "Si": 0.02, "Hf": 0.04, "Ga": 0.11, "In": 0.29}, "threshold_shift_V": 0.662, "largest_force_left_eV_per_angstrom": 0.086, "dopants": {"Ga": {"effective_coordination_number": 4.29, "oxygen_bond_angstrom": 1.888, "share_of_its_oxygens_on_Si": 0.11, "share_of_its_oxygens_on_Hf": 0.47}, "In": {"effective_coordination_number": 4.54, "oxygen_bond_angstrom": 2.12, "share_of_its_oxygens_on_Si": 0.25, "share_of_its_oxygens_on_Hf": 0.42}}, "Si_O_Si_bridges": 45, "oxygens_on_one_Si": 6, "O_O_bonds": 0}, "structure_from_the_learned_potentials": {"cell_angstrom": [10.5, 10.5, 30.0], "elements": "O O O Si O O Si O O Si Si Si O O Si Si O Si O Si O Si Si Si O O Si O Si O O O Si Si O O Si O O Si O O Si O O O O O O O O O O Si O Si Si O O Si O O O O O O O O Si O O O O O O O Hf Hf Hf Hf Hf Hf O Hf O Hf O O O O Hf O Hf O O O Hf O O Hf O O O O O O Hf Hf O O O O Hf Hf O O O O O O O O O O Hf O O O O O Hf Hf Hf Hf O Hf O Hf O O O O O Hf O O O Ga O Ga O In O In O O O Ga Ga O Ga O In O O O In In O O In O O Ga", "tags": "100100001000001110111101111100100010100001000010111100110001100001110101211222212111111212221122221122111111212121212111212221212211222212121221111111111111111111111111111111", "positions_angstrom": [[1.07, 8.482, 15.459], [1.394, 6.51, 7.56], [8.62, 4.161, 5.303], [0.455, 6.547, 11.176], [8.257, 10.079, 8.842], [5.277, 7.773, 5.774], [3.845, 8.242, 6.342], [9.301, 0.424, 6.741], [5.126, 8.395, 10.199], [4.896, 7.31, 9.053], [1.675, 0.043, 8.928], [8.517, 4.153, 8.431], [9.757, 8.275, 7.474], [2.667, 0.768, 7.891], [8.466, 10.232, 10.488], [7.068, 2.464, 11.223], [5.821, 2.444, 12.267], [6.628, 7.547, 6.628], [4.234, 6.078, 9.912], [3.657, 0.816, 11.063], [4.087, 1.95, 10.012], [6.892, 6.885, 13.251], [4.367, 3.67, 6.345], [5.817, 9.041, 11.492], [9.963, 9.87, 11.103], [9.815, 5.557, 11.737], [8.323, 5.124, 11.308], [0.544, 7.752, 12.311], [2.022, 5.938, 6.178], [6.277, 7.185, 8.195], [7.368, 9.25, 11.109], [3.202, 4.806, 6.211], [3.911, 0.792, 6.881], [8.727, 9.536, 7.392], [6.472, 2.724, 9.715], [3.847, 7.892, 7.946], [0.237, 9.408, 12.514], [3.892, 2.138, 5.923], [4.679, 3.568, 7.935], [0.535, 7.675, 8.281], [0.061, 2.708, 6.471], [8.038, 3.616, 11.794], [7.195, 4.681, 5.973], [7.486, 8.92, 6.561], [1.434, 8.998, 8.524], [0.747, 5.16, 5.461], [1.791, 9.807, 12.895], [3.81, 9.864, 6.1], [0.042, 7.15, 9.733], [8.012, 1.174, 11.064], [5.977, 8.217, 12.872], [3.284, 1.793, 12.374], [7.202, 4.192, 7.511], [10.064, 4.243, 6.122], [7.185, 6.138, 11.816], [3.434, 5.788, 11.339], [5.148, 2.332, 8.863], [7.341, 6.294, 5.912], [0.371, 0.977, 8.727], [4.404, 3.076, 12.771], [2.369, 0.094, 10.4], [2.702, 7.331, 5.588], [9.688, 4.899, 7.574], [8.979, 2.593, 8.547], [5.714, 4.137, 5.495], [1.828, 5.712, 11.013], [4.204, 3.204, 14.327], [8.27, 5.058, 9.704], [9.943, 1.676, 7.596], [3.56, 6.906, 12.488], [5.21, 1.019, 7.877], [4.836, 10.362, 11.652], [9.87, 0.82, 24.697], [5.956, 5.947, 14.161], [6.714, 7.028, 17.075], [1.121, 3.213, 22.681], [2.873, 4.631, 23.163], [1.12, 1.968, 24.269], [8.126, 7.213, 24.272], [9.842, 5.727, 19.244], [6.373, 4.632, 23.162], [8.046, 3.053, 20.498], [2.653, 5.997, 17.318], [8.25, 8.3, 20.593], [1.04, 9.641, 19.013], [2.866, 0.365, 19.162], [9.841, 9.668, 20.988], [8.132, 8.462, 22.69], [8.11, 4.248, 18.739], [1.122, 5.741, 22.882], [9.873, 9.877, 23.175], [1.124, 8.462, 22.689], [1.12, 3.017, 20.498], [1.094, 5.863, 14.836], [9.876, 8.509, 24.652], [2.872, 8.511, 24.645], [8.122, 1.966, 24.267], [2.87, 3.263, 24.638], [10.145, 5.983, 17.181], [6.276, 5.578, 18.611], [9.871, 3.262, 24.643], [4.621, 0.492, 22.879], [9.917, 1.866, 20.593], [10.238, 3.443, 16.459], [9.938, 7.097, 20.814], [2.862, 7.182, 20.778], [4.562, 8.462, 20.583], [2.895, 5.703, 19.374], [4.624, 5.745, 22.874], [1.115, 4.481, 19.125], [6.37, 3.262, 24.633], [2.834, 4.402, 21.053], [2.87, 9.879, 23.171], [6.135, 0.881, 18.517], [2.877, 6.068, 24.691], [6.428, 4.376, 20.971], [8.124, 0.489, 22.883], [9.749, 4.376, 20.934], [1.137, 0.86, 15.431], [1.166, 1.669, 18.68], [2.872, 0.822, 24.694], [9.722, 0.776, 17.042], [1.12, 0.49, 22.884], [4.619, 3.219, 22.679], [6.371, 9.88, 23.171], [8.11, 1.594, 18.924], [6.374, 6.069, 24.69], [2.88, 1.892, 20.613], [8.128, 3.213, 22.681], [8.124, 5.742, 22.879], [9.859, 0.402, 19.138], [4.589, 3.077, 20.562], [4.62, 1.968, 24.263], [4.625, 7.215, 24.269], [9.872, 6.067, 24.695], [9.873, 4.628, 23.167], [6.198, 1.867, 20.402], [1.124, 7.214, 24.273], [4.534, 4.417, 19.105], [6.375, 8.511, 24.643], [1.099, 7.024, 19.035], [4.623, 8.467, 22.687], [6.369, 0.822, 24.691], [1.102, 8.314, 20.603], [9.796, 9.819, 13.746], [3.136, 9.54, 17.536], [4.267, 0.562, 15.343], [5.416, 6.442, 15.786], [6.469, 2.227, 16.945], [7.601, 8.645, 17.269], [8.294, 7.155, 13.971], [4.477, 2.995, 16.389], [7.89, 6.694, 19.418], [8.447, 2.735, 17.088], [9.12, 8.698, 16.291], [4.778, 10.09, 19.446], [4.116, 7.816, 15.538], [1.235, 4.912, 16.488], [4.507, 9.521, 16.264], [6.177, 9.824, 17.087], [0.954, 2.079, 16.797], [6.437, 9.07, 21.096], [2.681, 0.72, 14.122], [5.456, 4.897, 16.814], [8.285, 9.426, 18.88], [3.97, 4.337, 11.862], [1.838, 7.95, 17.286], [2.382, 7.402, 14.053], [4.92, 6.94, 19.307], [2.336, 3.338, 16.54], [9.786, 6.936, 15.29], [4.284, 1.768, 18.306], [2.799, 9.689, 20.97], [10.253, 10.04, 15.533]]}, "structure_after_r2SCAN": {"cell_angstrom": [10.5, 10.5, 30.0], "elements": "O O O Si O O Si O O Si Si Si O O Si Si O Si O Si O Si Si Si O O Si O Si O O O Si Si O O Si O O Si O O Si O O O O O O O O O O Si O Si Si O O Si O O O O O O O O Si O O O O O O O Hf Hf Hf Hf Hf Hf O Hf O Hf O O O O Hf O Hf O O O Hf O O Hf O O O O O O Hf Hf O O O O Hf Hf O O O O O O O O O O Hf O O O O O Hf Hf Hf Hf O Hf O Hf O O O O O Hf O O O Ga O Ga O In O In O O O Ga Ga O Ga O In O O O In In O O In O O Ga", "tags": "100100001000001110111101111100100010100001000010111100110001100001110101211222212111111212221122221122111111212121212111212221212211222212121221111111111111111111111111111111", "positions_angstrom": [[0.778, 8.49, 15.297], [1.394, 6.51, 7.56], [8.62, 4.161, 5.303], [0.358, 6.501, 11.128], [8.257, 10.079, 8.842], [5.277, 7.773, 5.774], [3.845, 8.242, 6.342], [9.301, 0.424, 6.741], [5.087, 8.432, 10.164], [4.896, 7.31, 9.053], [1.675, 0.043, 8.928], [8.517, 4.153, 8.431], [9.757, 8.275, 7.474], [2.667, 0.768, 7.891], [8.405, 10.238, 10.472], [7.0, 2.459, 11.249], [5.732, 2.462, 12.273], [6.628, 7.547, 6.628], [4.185, 6.092, 9.88], [3.632, 0.83, 11.029], [4.059, 1.963, 9.986], [6.694, 6.833, 13.128], [4.367, 3.67, 6.345], [5.762, 9.064, 11.462], [9.922, 9.866, 11.0], [9.7, 5.561, 11.736], [8.218, 5.117, 11.293], [0.431, 7.728, 12.243], [2.022, 5.938, 6.178], [6.277, 7.185, 8.195], [7.323, 9.247, 11.112], [3.202, 4.806, 6.211], [3.911, 0.792, 6.881], [8.727, 9.536, 7.392], [6.456, 2.722, 9.728], [3.847, 7.892, 7.946], [0.105, 9.381, 12.424], [3.892, 2.138, 5.923], [4.679, 3.568, 7.935], [0.535, 7.675, 8.281], [0.061, 2.708, 6.471], [7.959, 3.62, 11.828], [7.195, 4.681, 5.973], [7.486, 8.92, 6.561], [1.434, 8.998, 8.524], [0.747, 5.16, 5.461], [1.647, 9.747, 12.864], [3.81, 9.864, 6.1], [-0.024, 7.13, 9.698], [7.948, 1.166, 11.097], [5.838, 8.209, 12.821], [3.193, 1.8, 12.311], [7.202, 4.192, 7.511], [10.064, 4.243, 6.122], [7.012, 6.106, 11.69], [3.337, 5.786, 11.269], [5.148, 2.332, 8.863], [7.341, 6.294, 5.912], [0.371, 0.977, 8.727], [4.288, 3.096, 12.711], [2.352, 0.08, 10.4], [2.702, 7.331, 5.588], [9.688, 4.899, 7.574], [8.979, 2.593, 8.547], [5.714, 4.137, 5.495], [1.724, 5.662, 10.958], [3.998, 3.271, 14.244], [8.238, 5.038, 9.699], [9.943, 1.676, 7.596], [3.417, 6.922, 12.394], [5.21, 1.019, 7.877], [4.814, 10.398, 11.626], [9.5, 0.789, 24.454], [5.753, 5.877, 14.008], [6.405, 7.02, 16.881], [0.751, 3.182, 22.438], [2.503, 4.599, 22.919], [0.751, 1.937, 24.026], [7.757, 7.181, 24.029], [9.498, 5.711, 19.024], [6.003, 4.6, 22.919], [7.694, 3.039, 20.26], [2.345, 5.984, 17.128], [7.896, 8.284, 20.358], [0.688, 9.636, 18.768], [2.51, 0.357, 18.943], [9.481, 9.654, 20.75], [7.762, 8.431, 22.447], [7.777, 4.236, 18.501], [0.752, 5.71, 22.639], [9.504, 9.846, 22.932], [0.754, 8.431, 22.446], [0.764, 3.004, 20.265], [0.878, 5.88, 14.649], [9.507, 8.478, 24.408], [2.502, 8.48, 24.402], [7.752, 1.934, 24.024], [2.5, 3.232, 24.394], [9.863, 5.958, 16.97], [5.936, 5.562, 18.419], [9.501, 3.23, 24.399], [4.252, 0.461, 22.635], [9.56, 1.854, 20.37], [9.884, 3.444, 16.219], [9.586, 7.084, 20.581], [2.505, 7.179, 20.555], [4.206, 8.457, 20.345], [2.563, 5.695, 19.167], [4.254, 5.714, 22.631], [0.765, 4.467, 18.902], [6.0, 3.231, 24.39], [2.479, 4.379, 20.816], [2.5, 9.848, 22.928], [5.807, 0.862, 18.311], [2.507, 6.037, 24.447], [6.07, 4.376, 20.72], [7.754, 0.458, 22.64], [9.392, 4.362, 20.7], [0.834, 0.871, 15.253], [0.812, 1.673, 18.463], [2.502, 0.791, 24.45], [9.38, 0.776, 16.826], [0.75, 0.459, 22.641], [4.25, 3.188, 22.436], [6.002, 9.849, 22.928], [7.77, 1.588, 18.694], [6.004, 6.038, 24.446], [2.516, 1.872, 20.402], [7.758, 3.182, 22.438], [7.755, 5.711, 22.635], [9.504, 0.397, 18.918], [4.223, 3.037, 20.315], [4.251, 1.937, 24.02], [4.255, 7.184, 24.026], [9.503, 6.036, 24.452], [9.504, 4.597, 22.924], [5.861, 1.866, 20.185], [0.754, 7.182, 24.03], [4.177, 4.394, 18.876], [6.005, 8.48, 24.399], [0.753, 7.011, 18.82], [4.253, 8.436, 22.443], [6.0, 0.791, 24.448], [0.743, 8.307, 20.367], [9.58, 9.806, 13.576], [2.827, 9.529, 17.337], [3.998, 0.58, 15.218], [5.13, 6.433, 15.586], [6.111, 2.228, 16.777], [7.293, 8.627, 17.046], [8.102, 7.084, 13.813], [4.137, 3.022, 16.289], [7.54, 6.682, 19.204], [8.083, 2.75, 16.831], [8.811, 8.698, 16.084], [4.422, 10.108, 19.25], [3.848, 7.815, 15.344], [0.936, 4.906, 16.279], [4.211, 9.51, 16.084], [5.865, 9.804, 16.904], [0.59, 2.097, 16.591], [6.08, 9.05, 20.851], [2.423, 0.781, 14.014], [5.12, 4.912, 16.631], [7.948, 9.416, 18.654], [3.882, 4.333, 11.767], [1.54, 7.933, 17.103], [2.156, 7.455, 13.886], [4.57, 6.924, 19.098], [1.996, 3.329, 16.345], [9.577, 6.951, 15.121], [3.942, 1.775, 18.137], [2.429, 9.676, 20.731], [9.958, 10.04, 15.37]]}, "run_times": ["melt and quench of 2 cells with the learned potential PET-MAD, 64 runs (174 atoms): 2,272 to 5,808 s each on 4 vCPUs (AMD EPYC, Intel Xeon).", "r²SCAN relaxation, 127 runs (174 atoms): 98 to 1,355 s each on 16 vCPUs (AMD EPYC, Intel Xeon).", "HSE06 single point, 4 runs (174 atoms): 565 to 763 s each on 16 vCPUs (AMD EPYC)."]}